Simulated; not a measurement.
{"formula": "SbPS4", "space_group": "P-1", "property": "point defect", "of": {"defect": "Te on Sb's site", "site": ["Sb", "2i", 0.1436, 0.9837, 0.342]}, "method": {"name": "HSE06 supercell at one k-point, with the atoms held where r²SCAN+rVV10 left them after a search in PBEsol, and corrected for its size", "program": "VASP 6.6.1, with our DFT code for the band gap and the permittivities, and pydefect 0.10.1 for the correction", "known_error": "Twenty donors' levels were 0.13 eV from measured ones on average, but the eight deeper than 0.1 eV were 0.3 off and the worst 1.2."}, "notes": ["Only the nearest neighbours are listed, so longer bonds may be left out.", "The remaining notes are on the crystal's structure and ground state.", "The gap in r²SCAN+rVV10 is typically 20 to 30% too narrow, by our tests."], "caution": "Some of these results are doubtful; see the notes after them.", "values": {"host_band_gap_eV": 2.75, "stable_charges": [1, -1], "further_charges_may_be_stable": true, "transition_levels": [{"charges": "+1/-1", "above_valence_band_eV": 1.31, "below_conduction_band_eV": 1.43}]}, "structure": {"cell": {"a": 6.322, "b": 13.014, "c": 22.477, "alpha": 89.91, "beta": 90.07, "gamma": 93.39}, "sites": [["Sb", "2i", 0.085, 0.4965, 0.3203], ["Sb", "2i", 0.1194, 0.773, 0.0878], ["Sb", "2i", 0.1436, 0.9837, 0.342], ["Sb", "2i", 0.3522, 0.9945, 0.8212], ["Sb", "2i", 0.385, 0.2706, 0.5869], ["Sb", "2i", 0.4142, 0.4834, 0.8418], ["P", "2i", 0.066, 0.4323, 0.1751], ["P", "2i", 0.114, 0.7965, 0.4467], ["P", "2i", 0.1411, 0.023, 0.1287], ["P", "2i", 0.3572, 0.9337, 0.6752], ["P", "2i", 0.3999, 0.2946, 0.9451], ["P", "2i", 0.4267, 0.5197, 0.6295], ["S", "2i", 0.0066, 0.5787, 0.1997], ["S", "2i", 0.0317, 0.76, 0.3612], ["S", "2i", 0.0502, 0.9126, 0.1895], ["S", "2i", 0.1194, 0.9032, 0.8997], ["S", "2i", 0.1548, 0.1983, 0.5022], ["S", "2i", 0.1578, 0.9253, 0.6037], ["S", "2i", 0.189, 0.1911, 0.9845], ["S", "2i", 0.2133, 0.6468, 0.8476], ["S", "2i", 0.2424, 0.6308, 0.6615], ["S", "2i", 0.1953, 0.8671, 0.7469], ["S", "2i", 0.2645, 0.4458, 0.5601], ["S", "2i", 0.2671, 0.4364, 0.943], ["S", "2i", 0.211, 0.3665, 0.2474], ["S", "2i", 0.282, 0.938, 0.4431], ["S", "2i", 0.2838, 0.9471, 0.0599], ["S", "2i", 0.2626, 0.424, 0.1036], ["S", "2i", 0.301, 0.6949, 0.4873], ["S", "2i", 0.2962, 0.4068, 0.3998], ["S", "2i", 0.3539, 0.1345, 0.1595], ["S", "2i", 0.3331, 0.7017, 0.0025], ["S", "2i", 0.3852, 0.1469, 0.348], ["S", "2i", 0.4526, 0.0795, 0.7004], ["S", "2i", 0.4726, 0.2599, 0.8594], ["S", "2i", 0.4906, 0.409, 0.6901]], "relaxed_in": "r²SCAN+rVV10", "starting_structure": "a measured one from the Crystallography Open Database"}, "ground_state": {"method": "r²SCAN+rVV10", "program": "our DFT code", "energy_above_hull_meV_per_atom": 0, "magnetic_order": "none"}, "notes_on_the_results": {"notes": ["Charges from +1 to −1 were calculated, in a supercell of 144 atoms whose images lie 12.6 Å apart. There, at one mean-value k-point, away from Γ, VASP relaxed 14 defect structures with PBEsol, and then, with r²SCAN+rVV10, the best at each charge that the defect held. A relaxation stops, often at its first step in the second functional, once it is predicted to gain under 4 meV more in the first or 8 meV in the second, and that gain is counted. One that runs out of steps may have up to 50 meV left. The size correction (after Kumagai and Oba) uses a static permittivity of 7 to 22 by axis. Of three sites it is on the one that is lowest at a charge of +1, by 0.01 and 0.01 eV in PBEsol. Its other charges were started only there, and on another site its levels may differ. Of the six sites that Sb has, only three were calculated.", "VASP then ran HSE06 on three of the defect's structures and on the perfect cell, with the atoms held. Those are the states that were stable in r²SCAN or might become so, and the hybrid hasn't tested any other charge. The valence-band top is the perfect cell's highest level, moved by r²SCAN's step from its k-point to the true top, and the gap of 2.7 eV is HSE06's by our DFT code. These values leave out spin–orbit coupling, which narrows the ground state's gap by 0.04 eV.", "As the Fermi level rises through the gap, the defect's charge goes from +1 to −1. (+1/−1) lies 1.31 eV above the valence-band top and 1.43 eV below the conduction-band bottom. It takes more than one electron at once, but there the charge 0 lies 0.06 eV higher, so near that a negative U isn't shown.", "Counting from the valence-band top, the study from r²SCAN+rVV10's energies, in the same gap, has (+1/0) at 1.27 eV; (0/−1) at 1.33 eV.", "At a charge of +1, it has 5 S at 2.45 to 2.86 Å, where Sb had 5 S at 2.52 to 2.99 Å. At a charge of −1, it has 4 S at 2.48 to 2.93 Å, where Sb had 5 S at 2.52 to 2.99 Å (of which 1 S is now 3.49 Å away), and one S atom has moved 1.2 Å away from the defect's site.", "HSE06 often makes so wide a gap too narrow, by a few tenths of an eV or, in the widest, by over 2 eV, so levels may lie further from one edge or both than is given, and one just inside the true gap may be missed."]}, "run_times": {"this_property": ["Our DFT code, r²SCAN single point, 2 runs (72 atoms): 3 s (6 k-points) and 3 s (24 k-points) on one H100 GPU.", "Our DFT code, r²SCAN single point with band energies, 3 runs (72 atoms, 6 k-points): from 24 s (bands at 14 k-points) to 55 s (bands at 32 k-points) on 16 vCPUs (AMD EPYC), summing to 2.2 min.", "Our DFT code, r²SCAN single point with band energies (72 atoms, 12 k-points, bands at 4 k-points): 4 s on one H100 GPU.", "Our DFT code, HSE06 single point (72 atoms, 4 k-points): 5.5 min on 32 vCPUs (AMD EPYC).", "Our DFT code, r²SCAN DFPT Γ-point phonons, permittivity and Born charges with their ground state (72 atoms, 8 k-points, further k-points of its own for the field's response): 53 min on 16 vCPUs (Intel Xeon).", "pydefect, finite-size charge corrections, 15 runs: 3 to 4 s each on 4 vCPUs (AMD EPYC), summing to 51 s.", "Its runs, timed or not, include those on the perfect crystal, and the semilocal search for the defect's structures."]}}